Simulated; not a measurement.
{"formula": "CrCoB", "space_group": "Pnma", "property": "plasma frequency and Fermi velocity", "method": {"name": "r²SCAN", "program": "The DFT code and BoltzTraP2 26.3.1", "known_error": "In our tests on 28 metals, its plasma frequencies missed the measured ones by 13% in the median and were mostly too high, most of all in the magnets Fe and FeSn, at 1.7 and 2.6 times the measured."}, "notes": ["BoltzTraP2 interpolated the bands from 708 irreducible k-points. The sums over the Fermi surface are at 300 K, without spin–orbit coupling, averaged over magnetic domains. The plasma frequency is Drude's, unscreened. All electrons are taken to have one mean free path λ, which isn't calculated. Correlations that make electrons heavier are left out.", "These are the figures of the magnetic order that is given, and can change much with that order.", "The remaining notes are on the crystal's structure and ground state.", "r²SCAN puts the magnetic metals Cr, Fe and Co too low in energy beside many of their compounds, so one that has been made can seem unstable, most of all where that element is among its competing phases.", "r²SCAN can give a metal moments that are too large, or that the real one lacks, and can choose the wrong order."], "caution": "The crystal's structure or ground state is in some doubt; see the notes after the results.", "structure": {"cell": {"a": 5.461, "b": 3.202, "c": 6.321}, "sites": [["Cr", "4c", 0.024, 0.25, 0.174], ["Co", "4c", 0.1522, 0.25, 0.5558], ["B", "4c", 0.2761, 0.25, 0.8729]], "relaxed_in": "r²SCAN", "starting_structure": "a calculated one from the Open Quantum Materials Database"}, "values": {"plasma_frequency_eV": 1.54, "rms_fermi_velocity_1e5_m_per_s": 1.35, "resistivity_times_mean_free_path_1e-16_ohm_m2": 30.8, "lowest_plasma_frequency_eV": 1.47, "highest_plasma_frequency_eV": 1.59, "resistivity_times_mean_free_path_along_best_axis_1e-16_ohm_m2": 27.7, "resistivity_times_mean_free_path_along_worst_axis_1e-16_ohm_m2": 35.6}, "ground_state": {"method": "r²SCAN", "program": "dft", "energy_above_hull_meV_per_atom": 60, "magnetic_order": "antiferromagnetic"}, "notes_on_the_results": {"notes": ["The plasma frequency is 1.59 eV along b, 1.55 along a and 1.47 along c, with a root mean square of 1.54. On their own k-mesh, these sums have 0.46 states per eV and atom at the Fermi level.", "The resistivity times λ is 27.7 × 10⁻¹⁶ Ω m² along b, 30.0 along a and 35.6 along c, with a harmonic mean of 30.8.", "The remaining notes are on the crystal's structure and ground state.", "Learned potentials relaxed some other structures of this formula and put them higher, and DFT didn't calculate them, so one may still be lower.", "In its magnetic order, a distortion strains the crystal by up to 0.5%, which is averaged out in the structure that is given."]}, "run_times": {"this_property": ["r²SCAN single point with band energies, 7 runs (24 atoms, 420 k-points, spin-polarised): from 72 s (bands at 102 k-points) to 2.7 min (bands at 320 k-points) on 16 vCPUs, summing to 14 min.", "BoltzTraP2, band interpolation and Boltzmann transport, 3 runs (24 atoms, 24 bands): from 7 s (102 irreducible k-points) to 11 s (708 irreducible k-points) on 4 vCPUs (AMD EPYC), summing to 25 s.", "Together these used 3.8 vCPU-hours."]}}